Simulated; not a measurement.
{"material": "amorphous C₈₆B₈H₆ at 3.199 g/cm³", "nominal_atomic_percent": {"B": 8.0, "C": 86.0, "H": 6.0}, "how_its_cells_were_made": "Learned potentials (NEPs) cooled 6 melts of about 102 atoms (starting temperature 4000 K) at 8.8 to 140 K/ps, at the stated density. Of several coolings of each, the amorphous one of lowest energy was annealed by the learned potential PET-MAD. The amorphous ones were 6 from NEP89. VASP, in r²SCAN+rVV10 without spin, then relaxed each glass's atoms at 0 K. Springs hindered gas molecules from forming while it was hot. The density is an input. So fast a quench leaves far more dangling bonds than a real film has, and the composition may really crystallise or unmix.", "cell": "Number 2 of 6. One cell's values scatter about the glass's.", "atoms_in_the_cell": {"B": 8, "C": 87, "H": 6}, "structure": {"method": "A learned potential's quench, last relaxed in r²SCAN+rVV10 by our DFT code.", "cubic_cell_side_angstrom": 8.389, "positions_angstrom": {"B": [[7.48, 1.98, 4.38], [2.93, 2.69, 0.47], [5.14, 2.09, 4.49], [4.78, 7.5, 8.26], [1.87, 4.86, 2.1], [5.66, 4.79, 2.93], [3.19, 3.37, 4.85], [5.4, 7.99, 2.42]], "C": [[5.53, 2.32, 2.99], [2.23, 0.46, 7.13], [5.9, 5.39, 5.74], [0.0, 7.82, 7.62], [4.38, 8.05, 5.21], [2.89, 0.12, 1.14], [3.89, 3.8, 0.07], [1.92, 5.29, 3.6], [1.74, 3.02, 4.58], [2.39, 5.79, 1.01], [3.88, 6.86, 5.6], [5.79, 3.26, 6.96], [7.08, 2.38, 2.81], [2.62, 0.61, 3.47], [1.48, 1.69, 3.67], [8.29, 2.65, 6.0], [0.56, 0.01, 5.26], [4.27, 3.49, 7.02], [4.88, 1.18, 2.21], [6.19, 7.62, 3.79], [1.27, 8.23, 8.03], [6.69, 7.73, 6.15], [8.19, 0.14, 2.89], [2.39, 6.94, 5.47], [1.33, 4.02, 7.24], [4.73, 5.97, 8.25], [5.17, 1.77, 0.73], [2.05, 7.59, 2.97], [4.39, 5.7, 3.08], [3.25, 0.62, 4.85], [7.72, 3.68, 0.51], [5.86, 8.34, 5.05], [3.68, 2.18, 6.77], [0.09, 4.83, 8.15], [1.74, 6.67, 4.09], [7.53, 3.55, 5.24], [0.06, 6.7, 1.37], [3.53, 3.55, 2.62], [0.96, 5.93, 0.42], [7.24, 4.86, 3.07], [6.25, 1.42, 5.2], [1.59, 6.11, 6.41], [0.82, 3.7, 2.45], [1.57, 2.82, 8.06], [7.05, 6.23, 6.21], [3.54, 0.17, 8.15], [6.16, 7.91, 0.61], [7.21, 5.87, 7.81], [1.35, 2.34, 2.31], [5.16, 3.29, 0.83], [6.27, 1.83, 6.7], [0.28, 0.97, 4.11], [0.29, 7.02, 4.56], [1.3, 2.83, 5.98], [1.11, 6.82, 7.63], [3.39, 1.09, 2.24], [6.34, 0.87, 1.01], [6.19, 3.95, 5.7], [3.62, 4.45, 6.03], [4.0, 1.54, 8.16], [3.82, 1.98, 5.24], [2.15, 2.0, 6.94], [8.13, 4.63, 4.46], [6.25, 3.83, 8.37], [3.4, 5.22, 8.36], [1.02, 4.14, 3.9], [7.6, 7.32, 3.48], [2.94, 7.12, 1.76], [4.99, 3.54, 2.32], [4.26, 6.88, 2.28], [7.74, 1.7, 6.98], [2.8, 2.44, 2.0], [3.24, 4.77, 3.25], [4.55, 5.63, 5.81], [5.96, 5.28, 8.27], [7.73, 3.7, 2.16], [0.5, 1.56, 1.25], [7.51, 6.21, 2.45], [7.46, 7.2, 0.23], [1.38, 0.32, 1.0], [2.46, 4.97, 6.93], [0.17, 2.37, 0.05], [7.95, 0.15, 6.45], [8.37, 5.88, 5.44], [2.09, 8.38, 5.71], [7.54, 1.19, 1.96], [0.83, 7.84, 2.06]], "H": [[5.46, 3.6, 4.93], [5.86, 6.63, 4.07], [6.56, 6.4, 1.95], [4.44, 6.25, 4.02], [5.69, 1.12, 7.23], [6.04, 7.84, 7.01]]}}, "density": {"method": "It's an input.", "g_per_cm3": 3.2}, "pressure": {"method": "The static pressure at that density, in r²SCAN+rVV10 by our DFT code.", "known_error": "It was within 1.5 GPa of VASP's in 19 films. It depends on the quench, and isn't a prediction of a deposited film's stress.", "caution": "Some of these results are doubtful; see the notes after them.", "gpa": 17.7, "notes_on_the_results": {"caution": ["At this density the quenched network is strongly compressed, so the values below aren't those of a film that is free of stress."]}}, "thermal_conductivity": {"method": "Calculated by the harmonic theory of Allen and Feldman, in r²SCAN+rVV10 without spin, by our plane-wave PAW DFT code. That relaxed the cell's atoms again at its volume, to 0.003 eV/Å, and found its force constants by perturbation theory, at 500 eV and the k-point (¼, ¼, ¼). They were interpolated to 4×4×4 wavevectors, with the long-ranged forces of the Born charges. A mode's diffusivity sums its couplings to the others by the heat flux, and we gave that sum's delta function a Gaussian's standard deviation of 3.2 meV, which is four spacings of the lower half of the modes. The modes have Bose–Einstein statistics, and the structure is frozen at every temperature. Anharmonicity, the long free paths of sound waves, any electrons' heat and a film's interfaces are left out.", "known_error": "It failed its check, and can read far too low. For 17 films of silicon nitride, silicon and carbon at room temperature, it gave a median 0.7 of the measured value, and 0.4 to 1.0 for eight in ten. It told them apart no better than one constant does. Hydrogenated silicon came out at a third of the measured value, and a bulk diamond-like carbon at under a tenth. Three carbon films read 0.8 to 1.5 at room temperature, and 0.4 to 0.9 at 100 K.", "cautions": ["Some of these results are doubtful; see the notes after them."], "at_300_k_w_per_m_k": 2.3, "along_x_y_and_z_at_300_k_w_per_m_k": [2.54, 2.55, 1.81], "by_temperature_w_per_m_k": {"100 K": 0.435, "150 K": 0.893, "200 K": 1.39, "250 K": 1.87, "300 K": 2.3, "400 K": 2.96, "500 K": 3.4, "600 K": 3.7}, "notes_on_the_results": {"cautions": ["In this cell, halving or doubling the Gaussian changes the value at 300 K by 15%.", "In this cell, halving or doubling the Gaussian changes the value at 100 K by 48%."]}}, "dielectric_response": {"method": "Perturbation theory in r²SCAN+rVV10 by our DFT code, on a shifted 2×2×2 mesh, with the ions' part from the harmonic modes at Γ. One soft mode can dominate that part in a cell.", "known_error": "These weren't checked against measurements, and defect levels in a quenched cell's gap can inflate them. In 16 cells the electronic constant was a median 7% above that of a method in VASP, and the static one 11%.", "electronic_dielectric_constant": 7.96, "static_dielectric_constant": 8.92, "mean_born_charges_e": {"B": 1.01, "C": -0.1, "H": 0.04}}, "run_times": ["r²SCAN+rVV10 relaxation, perturbation theory with a field and Allen–Feldman sums in our DFT code (101 atoms): 352 s on 16 vCPUs (AMD EPYC)."]}